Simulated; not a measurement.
{"material": "amorphous Zr₀.₇Tm₀.₃O₁.₈₅ on 4H-SiC", "family": "amorphous insulators on GaN and silicon carbide", "design": {"channel": "4H-SiC", "host": "Zr", "guest": "Tm", "share": 0.3, "nitrogen": 0}, "what": "one cell of amorphous Zr₀.₇Tm₀.₃O₁.₈₅", "formula": "Tm10Zr24O63", "method": "Quenched from the melt with the learned potential PET-MAD, which also gave the vibrations, and relaxed with its cell in r²SCAN (our DFT code). The gap with vibrations is from one snapshot, so its difference from the gap at rest is noisy. A gap is at Γ. It passes over one filled level for every 20 anions, and up to as many empty ones that are spread over fewer than ten atoms. The optical permittivity is from r²SCAN in VASP.", "check_against_measurements": {"summary": "Barriers for holes were compared with 18 photoemission values from three groups, mostly of simple oxides on GaN. A change of insulator within one group's values was 0.63 eV off, against 1.03 eV for predicting no change, but among the metal oxides alone it was hardly better than predicting no change. Barriers for electrons failed the same check (1.6 eV off, no better than no change), and oxynitrides, the interface's own dipole and the other properties are unchecked.", "properties": {"barrier for holes": {"bar": "missed, with an error in a change of 0.63 eV, where 0.5 was allowed and predicting no change gives 1.03", "least_change_taken_as_resolved": "0.65 eV"}}, "failed": {"barrier for electrons": "an error in a change of 1.63 eV, against a bar of 0.50 and 1.60 for predicting no change"}}, "known_limit": "Against 12 measured cases on GaN and SiC, ten of this method's conduction edges were within about 0.8 eV, as often high as low. MgO's was about 3 eV too low, and that of an oxide of Al and Ti 1.5 eV too high. So a change in the barrier for electrons between insulators was no better than predicting none. Where our DFT code holds a lanthanide's 4f shell in the core, it uses pslibrary's PAW files with an added f projector. That projector was set by agreement with VASP, so a repeat in VASP isn't wholly independent.", "caveats": ["The learned potential treated Tm as Lu. DFT has Tm with its 4f shell in the core, so the edges leave out any 4f levels.", "By our own rule, a cell is partly crystallised if its cations' strongest Bragg peak is over half a perfect crystal's. Glassy ones have 0.15 to 0.4 of it, and some lie between.", "The hybrid's gaps of these glasses can miss those of real films by about 2 eV either way. Silica's is 9.9 eV against a measured 8.9 (Afanas'ev and Stesmans, 2000), and MgO's barriers on GaN are 2.3 eV for holes and 0.1 for electrons, against a measured 1.2 and 2.8 (Supardan and colleagues, 2019)."], "quench_ps": 13.8, "partly_crystallised": false, "density_g_cm3": 6.595, "optical_permittivity_zz": 4.336, "gap_ev": {"r2scan": 4.078, "hse06": 5.149, "dielectric_dependent_pbe0": 5.732, "dielectric_dependent_pbe0_with_vibrations": 5.462}, "cations": {"Tm": {"anions_around": 7.3, "median_bond_angstrom": 2.28}, "Zr": {"anions_around": 6.667, "median_bond_angstrom": 2.128}}, "largest_force_left_ev_angstrom": 0.575, "structure_from_learned_potential": {"lattice_angstrom": [[10.789, 0.0, 0.0], [0.0, 10.789, 0.0], [0.0, 0.0, 10.789]], "sites_fractional": [["O", 0.4298, 0.9319, 0.834], ["Tm", 0.1467, 0.1769, 0.1922], ["O", 0.4116, 0.013, 0.5338], ["O", 0.7525, 0.739, 0.3704], ["Zr", 0.1894, 0.5707, 0.8145], ["O", 0.4896, 0.25, 0.8509], ["O", 0.6891, 0.7947, 0.076], ["Zr", 0.3774, 0.9469, 0.2281], ["O", 0.0082, 0.4245, 0.3021], ["O", 0.2329, 0.3158, 0.59], ["O", 0.4821, 0.7546, 0.5524], ["O", 0.0151, 0.1597, 0.0247], ["O", 0.2079, 0.5764, 0.3443], ["O", 0.771, 0.4177, 0.4479], ["Tm", 0.4108, 0.1, 0.9633], ["Zr", 0.3922, 0.3544, 0.1979], ["O", 0.7893, 0.9032, 0.8651], ["O", 0.4588, 0.9207, 0.0566], ["Zr", 0.0268, 0.7174, 0.6115], ["O", 0.2471, 0.316, 0.3469], ["O", 0.3043, 0.845, 0.3674], ["O", 0.8026, 0.2368, 0.9361], ["Zr", 0.0704, 0.8102, 0.1356], ["Zr", 0.8517, 0.4444, 0.6185], ["Zr", 0.1227, 0.0294, 0.9017], ["O", 0.2601, 0.8084, 0.1386], ["O", 0.2603, 0.0692, 0.3228], ["O", 0.3658, 0.475, 0.8667], ["O", 0.6964, 0.3315, 0.6593], ["O", 0.8389, 0.7741, 0.6563], ["O", 0.8882, 0.1271, 0.5533], ["O", 0.2235, 0.3433, 0.1034], ["Zr", 0.1386, 0.4499, 0.4582], ["Tm", 0.122, 0.5136, 0.1591], ["O", 0.4326, 0.1497, 0.1583], ["O", 0.2336, 0.035, 0.0583], ["Zr", 0.3188, 0.1866, 0.4751], ["O", 0.412, 0.5352, 0.2091], ["O", 0.5557, 0.0047, 0.3166], ["Zr", 0.8349, 0.0464, 0.9988], ["Zr", 0.6786, 0.8636, 0.2516], ["O", 0.0425, 0.8947, 0.2877], ["O", 0.5647, 0.5623, 0.4469], ["O", 0.3376, 0.6902, 0.7782], ["O", 0.6977, 0.9136, 0.524], ["Zr", 0.6199, 0.1814, 0.2332], ["Zr", 0.1466, 0.9375, 0.4348], ["O", 0.4885, 0.2946, 0.356], ["O", 0.1625, 0.5598, 0.6201], ["O", 0.5677, 0.3357, 0.1171], ["Zr", 0.0057, 0.3167, 0.9196], ["Tm", 0.0509, 0.2005, 0.6457], ["Zr", 0.6624, 0.718, 0.5465], ["O", 0.247, 0.1556, 0.8269], ["O", 0.9979, 0.6394, 0.7855], ["Zr", 0.5865, 0.0609, 0.5211], ["O", 0.9841, 0.9226, 0.0136], ["Tm", 0.7531, 0.4011, 0.0654], ["Zr", 0.3203, 0.7968, 0.9575], ["O", 0.6745, 0.0714, 0.6946], ["Tm", 0.8619, 0.5709, 0.319], ["O", 0.686, 0.1856, 0.417], ["Zr", 0.5806, 0.3871, 0.5083], ["Tm", 0.3531, 0.8598, 0.6583], ["O", 0.9484, 0.5859, 0.5067], ["Zr", 0.3464, 0.3275, 0.7516], ["Tm", 0.3906, 0.6657, 0.3805], ["O", 0.7525, 0.0279, 0.1669], ["Tm", 0.5667, 0.6233, 0.1195], ["Zr", 0.5976, 0.8775, 0.9179], ["Zr", 0.664, 0.2169, 0.804], ["O", 0.1784, 0.0834, 0.5532], ["O", 0.1792, 0.6481, 0.9885], ["O", 0.9713, 0.0705, 0.787], ["O", 0.1889, 0.8726, 0.8381], ["Zr", 0.8471, 0.97, 0.6537], ["O", 0.1576, 0.3832, 0.8249], ["O", 0.6332, 0.0675, 0.9462], ["Zr", 0.5162, 0.5819, 0.7992], ["O", 0.4713, 0.4573, 0.6592], ["O", 0.9907, 0.3402, 0.5213], ["O", 0.0104, 0.1456, 0.322], ["O", 0.1916, 0.7992, 0.5646], ["Tm", 0.8043, 0.6898, 0.8306], ["O", 0.5142, 0.7713, 0.2545], ["O", 0.6624, 0.5356, 0.9207], ["O", 0.4809, 0.7007, 0.9607], ["O", 0.4716, 0.2317, 0.5881], ["O", 0.6136, 0.7538, 0.7698], ["O", 0.7282, 0.545, 0.1853], ["O", 0.9577, 0.4454, 0.0303], ["Zr", 0.8793, 0.2452, 0.387], ["O", 0.9272, 0.3397, 0.7532], ["O", 0.9906, 0.9012, 0.5498], ["O", 0.7194, 0.5735, 0.6691], ["O", 0.9851, 0.6589, 0.184], ["O", 0.7863, 0.2715, 0.2157]]}, "structure_after_r2scan": {"lattice_angstrom": [[10.253, -0.134, -0.177], [-0.134, 10.974, 0.392], [-0.177, 0.392, 10.954]], "sites_fractional": [["O", 0.4612, 0.9406, 0.7961], ["Tm", 0.1748, 0.2059, 0.1928], ["O", 0.4229, 0.0075, 0.539], ["O", 0.7263, 0.7214, 0.3595], ["Zr", 0.1893, 0.5365, 0.7888], ["O", 0.5198, 0.2318, 0.8496], ["O", 0.7239, 0.8809, 0.1352], ["Zr", 0.3966, 0.9754, 0.2256], ["O", 0.9975, 0.4026, 0.3015], ["O", 0.2364, 0.3129, 0.5936], ["O", 0.4531, 0.75, 0.5563], ["O", 0.0312, 0.1776, 0.0373], ["O", 0.2269, 0.5538, 0.3234], ["O", 0.7566, 0.4193, 0.4477], ["Tm", 0.4327, 0.0667, 0.9486], ["Zr", 0.3821, 0.4397, 0.2301], ["O", 0.8186, 0.84, 0.8413], ["O", 0.4262, 0.8813, 0.0634], ["Zr", 0.0403, 0.6979, 0.5685], ["O", 0.2406, 0.3187, 0.3565], ["O", 0.2029, 0.8938, 0.2883], ["O", 0.7897, 0.2364, 0.9725], ["Zr", 0.0446, 0.8265, 0.1965], ["Zr", 0.856, 0.4314, 0.6142], ["Zr", 0.1244, 0.0286, 0.9354], ["O", 0.182, 0.7441, 0.1106], ["O", 0.2989, 0.0977, 0.3254], ["O", 0.365, 0.4561, 0.8581], ["O", 0.6931, 0.3227, 0.6566], ["O", 0.8542, 0.7516, 0.6201], ["O", 0.9356, 0.0725, 0.5403], ["O", 0.2319, 0.3873, 0.1227], ["Zr", 0.135, 0.4396, 0.4503], ["Tm", 0.1034, 0.5471, 0.1305], ["O", 0.506, 0.1112, 0.129], ["O", 0.2574, 0.064, 0.0787], ["Zr", 0.3276, 0.189, 0.4804], ["O", 0.3989, 0.608, 0.1477], ["O", 0.5667, 0.0332, 0.341], ["Zr", 0.8166, 0.0477, 0.0614], ["Zr", 0.7284, 0.9111, 0.3194], ["O", 0.9414, 0.8848, 0.3534], ["O", 0.5085, 0.5613, 0.4191], ["O", 0.3291, 0.689, 0.7826], ["O", 0.703, 0.9061, 0.5142], ["Zr", 0.6041, 0.2145, 0.2544], ["Zr", 0.097, 0.9798, 0.4331], ["O", 0.4855, 0.3091, 0.3683], ["O", 0.1853, 0.5628, 0.5933], ["O", 0.5254, 0.3607, 0.1387], ["Zr", 0.9827, 0.3225, 0.9299], ["Tm", 0.0676, 0.1894, 0.6677], ["Zr", 0.6393, 0.7131, 0.5306], ["O", 0.2588, 0.1439, 0.8288], ["O", 0.98, 0.5605, 0.7278], ["Zr", 0.6032, 0.0638, 0.5373], ["O", 0.9803, 0.9438, 0.0563], ["Tm", 0.7077, 0.4233, 0.0517], ["Zr", 0.3115, 0.7464, 0.9735], ["O", 0.7087, 0.0487, 0.703], ["Tm", 0.8277, 0.55, 0.307], ["O", 0.7074, 0.1909, 0.4342], ["Zr", 0.5704, 0.4013, 0.5161], ["Tm", 0.3202, 0.8712, 0.6567], ["O", 0.9624, 0.5635, 0.4724], ["Zr", 0.3624, 0.3066, 0.7543], ["Tm", 0.3472, 0.7028, 0.3935], ["O", 0.7895, 0.0869, 0.2313], ["Tm", 0.5759, 0.7192, 0.1512], ["Zr", 0.6208, 0.8644, 0.8636], ["Zr", 0.7055, 0.201, 0.8028], ["O", 0.1927, 0.0757, 0.5656], ["O", 0.1591, 0.6056, 0.9435], ["O", 0.9833, 0.0536, 0.8001], ["O", 0.2173, 0.8865, 0.8819], ["Zr", 0.8815, 0.9351, 0.6675], ["O", 0.1401, 0.3538, 0.8152], ["O", 0.6627, 0.0344, 0.9371], ["Zr", 0.5077, 0.5807, 0.7858], ["O", 0.4641, 0.4572, 0.6585], ["O", 0.9827, 0.3189, 0.5291], ["O", 0.0367, 0.1322, 0.3238], ["O", 0.1982, 0.792, 0.4968], ["Tm", 0.8146, 0.6527, 0.7958], ["O", 0.4959, 0.8196, 0.299], ["O", 0.6708, 0.5166, 0.8728], ["O", 0.5276, 0.7136, 0.9488], ["O", 0.4782, 0.2278, 0.5985], ["O", 0.6215, 0.737, 0.7305], ["O", 0.7068, 0.577, 0.1477], ["O", 0.9328, 0.4616, 0.0174], ["Zr", 0.8899, 0.2441, 0.3702], ["O", 0.8981, 0.2952, 0.7627], ["O", 0.063, 0.8762, 0.6354], ["O", 0.7057, 0.5571, 0.6243], ["O", 0.9699, 0.6612, 0.2138], ["O", 0.7694, 0.3196, 0.2257]]}, "run_times": ["r²SCAN and HSE06 on the channel's crystal in our DFT code (8 atoms): 8 s on 16 vCPUs (Intel Xeon).", "melt, quench and vibrations of the glass with PET-MAD, 6 runs (97 atoms): 1,408 to 1,802 s each on 4 vCPUs (AMD EPYC).", "r²SCAN relaxation of the glass in our DFT code, 6 runs (97 atoms): 163 to 649 s each on 16 vCPUs (Intel Xeon).", "levels of the glass in our DFT code, once with HSE06 and twice with dielectric-dependent PBE0, 6 runs (97 atoms): 340 to 589 s each on 16 vCPUs (Intel Xeon).", "melt and quench of the insulator on the channel with PET-MAD, 10 runs (274 atoms): 843 to 2,779 s each on 16 vCPUs (AMD EPYC, Intel Xeon).", "r²SCAN relaxation of the stack in our DFT code, 10 runs (370 atoms): 366 to 692 s each on 16 vCPUs (Intel Xeon)."]}